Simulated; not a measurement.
{"formula": "CdGe5Br12", "space_group": "C2/m", "property": "Bader charges", "method": {"name": "r²SCAN+rVV10, with Bader's analysis of the density", "program": "our DFT code", "known_error": "In our tests on over 100 crystals, our DFT code's and VASP's mean charges of an element differed by 0.01 e in the median, and by about 0.3 e at most, in perchlorates, where our DFT code's match a calculation with all the electrons."}, "notes": ["A Bader charge is not an oxidation state: in a salt it's usually smaller, and in an alloy it also counts how the atoms share the space.", "Our own script averages the atoms' charges, and gives any maximum of the density on a bond between two like atoms of a non-metal or metalloid to those atoms.", "The remaining notes are on the crystal's structure and ground state.", "The gap of a halide in r²SCAN+rVV10 is typically 25 to 35% too narrow, by our tests."], "structure": {"cell": {"a": 6.911, "b": 11.971, "c": 12.858, "beta": 100.33}, "sites": [["Cd", "2a", 0, 0, 0], ["Ge", "2d", 0, 0.5, 0.5], ["Ge", "4g", 0, 0.3333, 0], ["Ge", "4h", 0, 0.1667, 0.5], ["Br", "4i", 0.1241, 0, 0.3726], ["Br", "4i", 0.288, 0, 0.8737], ["Br", "8j", 0.2072, 0.165, 0.1263], ["Br", "8j", 0.1241, 0.3333, 0.3725]], "relaxed_in": "r²SCAN+rVV10", "starting_structure": "a calculated one from the Alexandria database"}, "values": {"mean_charges_e": {"Cd": 1.08, "Ge": 0.99, "Br": -0.5}, "mean_basin_volumes_Å3": {"Cd": 16.9, "Ge": 17.5, "Br": 34.8}}, "ground_state": {"method": "r²SCAN+rVV10", "program": "our DFT code", "energy_above_hull_meV_per_atom": 15, "magnetic_order": "none"}, "run_times": {"this_property": ["Our DFT code, r²SCAN+rVV10 single point with Bader charges (18 atoms, 105 k-points): 27 s on 16 vCPUs (Intel Xeon)."]}}